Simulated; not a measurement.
{"formula": "Rh4PdBe5", "space_group": "P4/mmm", "property": "orbital make-up of the electronic states", "method": {"name": "r²SCAN, with Löwdin's projections of the states", "program": "our DFT code", "known_error": "In our tests on 61 crystals, our DFT code and VASP agreed within 0.05 eV on a centre and 1 point on a share nine times in ten, but another choice of orbitals often changes a share by 10 to 60% of itself, and typically moves a centre by 0.1 eV, or by 0.3 for an early metal's d and 0.7 for a metal's p."}, "notes": ["Our DFT code projects the states on free atoms' orbitals, made orthogonal by Löwdin's method, and our own script averages over energy, so counts and shares are approximate.", "A shell's centre is the mean energy of the middle 80% of its filled states, over all its element's atoms, and its marks are the means around their 10% and 90% points. Its count includes its share of the bonds, so a formally empty shell has one too.", "Energies are from the Fermi level, and states are counted down to −12 eV. A shell may have gaps between its marks, so its centre is a mean and needn't be a level. Weight in a distant band can pull a mark far out, and the centre too.", "Densities of states are of both spins, and are converged to about 5%, except beside narrow peaks and in dips. Those at the Fermi level are averaged over about 0.1 eV, so beside a steep edge they take in its tail.", "The rest of the states lies in shells that aren't named, such as most elements' outer s, or in no orbital, as between the atoms. Most metals' empty p shells aren't projected on, so their neighbours' counts and shares take in part of that weight."], "structure": {"cell": {"a": 2.776, "c": 13.841}, "sites": [["Rh", "2g", 0, 0, 0.2015], ["Rh", "2g", 0, 0, 0.4007], ["Pd", "1a", 0, 0, 0], ["Be", "1d", 0.5, 0.5, 0.5], ["Be", "2h", 0.5, 0.5, 0.1091], ["Be", "2h", 0.5, 0.5, 0.3018]], "relaxed_in": "r²SCAN", "starting_structure": "a calculated one from the Open Quantum Materials Database"}, "values": {"filled_shells": {"Rh 4d": {"electrons_per_atom": 8.3, "centre_eV": -2.53, "lower_mark_eV": -5.0, "upper_mark_eV": -0.6}, "Pd 4d": {"electrons_per_atom": 9.2, "centre_eV": -3.44, "lower_mark_eV": -5.5, "upper_mark_eV": -1.5}}, "states_at_the_fermi_level_per_eV_per_atom": 0.41, "mean_states_per_eV_per_atom_in_ranges_from_the_fermi_level": {"−1.5 to 0 eV": 0.91, "−0.3 to 0 eV": 0.61, "0 to 0.3 eV": 0.27, "0 to 1.5 eV": 0.2}, "shares_at_the_fermi_level_percent": {"Rh 4d": 72, "Pd 4d": 4, "the rest": 24}, "states_at_the_fermi_level_per_eV_per_atom_of_its_element": {"Rh 4d": 0.73, "Pd 4d": 0.16}}, "ground_state": {"method": "r²SCAN", "program": "our DFT code", "energy_above_hull_meV_per_atom": 2, "magnetic_order": "none"}, "notes_on_the_results": {"notes": ["Within 1.5 eV of the Fermi level the density of states, per eV and atom and averaged over about 0.1 eV, is highest (1.15) at the lower end of that range. Within 1.5 eV of the Fermi level it is lowest (0.13) at +1.45 eV."]}, "run_times": {"this_property": ["Our DFT code, r²SCAN single point with density of states (10 atoms, 507 k-points, 2,880-point k-mesh for the density of states): 16 s on 16 vCPUs (Intel Xeon)."]}}